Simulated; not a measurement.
{"material": "amorphous Si₅₈Zn₂₇La₁₅ oxide", "family": "silicate glasses and oxynitrides", "design": {"base": "Si", "second": "La", "second_percent": 15, "third": "Zn", "third_percent": 27, "fourth": null, "fourth_percent": 0, "nitrogen": 0}, "nominal_atomic_percent": {"La": 5.65, "O": 62.34, "Si": 21.85, "Zn": 10.17}, "method": "One cell of this glass, which learned potentials quenched from the melt and DFT then relaxed. One cell's values scatter about the glass's. Springs kept the hot anions from pairing. So fast a quench leaves more disorder than a real glass has, and the composition may really crystallise or unmix. VASP then calculated the cells in r²SCAN+rVV10 at one k-point, without spin. A cell counts as relaxed if no force is over 0.15 eV/Å. A learned potential proposes how the ions follow a strain or a field, and directions in which it slides are pinned. That can leave one cell's modulus a fifth too high. The moduli are Voigt's averages, an upper bound. Neighbours are counted within 1.32 times the cation's usual distance to its three nearest anions, and their means are over the cations. The mean bond length averages each kind of bond's median. The formation energy is from the elements' crystals and molecules, whose runs had their own cutoff and k-meshes, with no correction. ε∞ and the Born charges are plain r²SCAN's. The spectrum is VASP's r²SCAN+U, with a U of 3 eV on La's 4f shell, in Dudarev's form. It is of independent electrons on a 2×2×2 mesh, with the empty bands raised by HSE06's shift from r²SCAN+U's levels. Tauc's line is fitted where α is 30,000 to 200,000 per cm, and no gap is given where it ends well below the cells' lowest transitions. The index is at 633 nm, from ε∞ in a finite field, with that spectrum's dispersion.", "check_against_measurements": {"summary": "Against measurements on dense films and bulk glasses of oxides and oxynitrides, this method's mean error, and its root-mean-square error in a change, were: density 1% low and 5% (45 cases); Young's modulus 18% low and 21% (29 cases); index 1% high and 3% (34 cases); dielectric constant κ 3% low and 37% (76 cases); Tauc gap 13% low and 23% (31 cases, and 1 with no value). Over amorphous materials of all sorts, they were 1% high and 2% for 50 bond lengths, and 1% high and 13% for 53 coordination numbers. No formation energy or thermal conductivity was compared. Those cases had no U on La, so the Tauc gap and the index with it haven't been compared with measurements.", "properties": {"density": {"bar": "met", "least_change_taken_as_resolved": "12%"}, "Young's modulus": {"bar": "missed, with an error in a change of 21% (23% among films), against a bar of 11% and 64% for predicting no change", "least_change_taken_as_resolved": "26%"}, "refractive index": {"bar": "missed, with an error in a change of 4.1% among films, against a bar of 3.5% and 19% for predicting no change", "least_change_taken_as_resolved": "7%"}, "dielectric constant κ": {"bar": "missed, with an error in a change of 37% (45% among films), against a bar of 15% and 90% for predicting no change", "least_change_taken_as_resolved": "45%"}, "Tauc gap": {"bar": "missed, with an error in a change of 23%, against a bar of 9% and 39% for predicting no change", "least_change_taken_as_resolved": "26%"}, "mean bond length": {"bar": "missed, with an error in a change of 2.7% among films, against a bar of 2% and 22% for predicting no change", "least_change_taken_as_resolved": "4%"}, "mean coordination number": {"bar": "missed, with an error in a change of 13% (15% among films), against a bar of 10% and 69% for predicting no change", "least_change_taken_as_resolved": "17%"}}}, "atoms_in_the_cell": {"La": 6, "O": 63, "Si": 22, "Zn": 10}, "density_g_per_cm3": 3.95, "youngs_modulus_gpa": 91.488, "mean_coordination": 4.553, "mean_bond_length_angstrom": 1.955, "formation_energy_ev_per_atom": -2.859, "static_dielectric_constant": 9.48, "refractive_index": 1.715, "tauc_gap_ev": 5.386, "bulk_modulus_gpa": 74.539, "shear_modulus_gpa": 35.312, "electronic_dielectric_constant": 2.889, "hse06_gap_between_levels_at_gamma_ev": 5.013, "failures": [], "structure_from_the_learned_potential": {"cubic_cell_side_angstrom": 10.961, "positions_angstrom": {"La": [[4.059, 4.476, 9.425], [8.88, 2.838, 8.058], [4.267, 8.531, 8.671], [8.284, 3.324, 1.043], [4.408, 4.811, 3.278], [0.561, 4.215, 3.473]], "O": [[0.564, 9.596, 9.187], [2.533, 8.435, 7.162], [5.591, 0.614, 5.013], [7.209, 9.982, 6.432], [4.828, 10.662, 7.414], [6.89, 8.298, 10.252], [9.644, 7.825, 9.99], [0.982, 2.867, 6.12], [5.316, 6.315, 10.087], [6.753, 1.599, 7.135], [9.864, 0.986, 7.58], [10.244, 9.824, 1.406], [9.667, 5.609, 4.637], [7.505, 5.004, 3.178], [5.971, 7.238, 1.574], [0.886, 7.973, 2.453], [1.201, 0.937, 2.826], [2.888, 6.598, 9.242], [5.107, 9.521, 0.601], [1.076, 6.993, 0.154], [2.62, 4.859, 7.123], [8.393, 5.446, 7.937], [9.163, 1.297, 1.018], [6.699, 7.41, 7.275], [7.335, 1.843, 3.44], [1.51, 4.621, 10.202], [3.171, 1.392, 1.009], [10.159, 9.204, 3.964], [0.662, 7.621, 5.742], [0.396, 6.311, 8.492], [2.115, 5.604, 2.287], [3.073, 10.005, 9.769], [9.253, 7.48, 2.173], [5.202, 8.631, 5.669], [9.462, 8.898, 7.695], [7.75, 7.943, 4.785], [5.637, 3.327, 4.844], [5.817, 4.778, 7.755], [9.434, 0.783, 4.82], [10.437, 4.864, 1.108], [7.658, 10.099, 1.1], [7.379, 2.522, 9.83], [1.806, 0.951, 8.584], [4.83, 9.047, 3.144], [1.054, 0.371, 0.11], [10.096, 3.32, 10.068], [4.8, 2.121, 9.305], [2.686, 3.985, 4.589], [6.39, 10.888, 9.766], [4.422, 3.795, 0.955], [7.755, 5.818, 0.239], [1.019, 2.854, 1.107], [3.327, 7.73, 1.344], [0.851, 10.373, 5.915], [3.622, 2.556, 6.783], [8.5, 3.317, 5.297], [4.124, 6.773, 4.232], [7.129, 5.484, 5.645], [9.187, 10.436, 10.014], [2.724, 9.052, 4.667], [5.858, 1.595, 0.682], [9.669, 2.907, 3.104], [4.737, 2.069, 2.919]], "Si": [[6.126, 1.539, 10.013], [1.569, 1.302, 1.328], [9.126, 10.733, 0.662], [2.465, 3.544, 6.165], [4.738, 8.402, 1.69], [10.357, 8.634, 2.476], [5.835, 1.919, 4.095], [8.79, 2.098, 4.182], [6.779, 8.435, 5.969], [6.548, 6.821, 10.943], [6.059, 0.259, 6.545], [1.414, 6.22, 9.724], [1.873, 7.03, 1.596], [8.225, 4.834, 4.645], [1.636, 10.706, 9.682], [1.643, 8.949, 5.898], [9.954, 9.235, 9.237], [6.588, 9.763, 10.92], [4.499, 2.22, 1.317], [6.984, 5.769, 7.226], [0.282, 3.873, 0.064], [4.155, 8.346, 4.458]], "Zn": [[0.716, 1.151, 6.985], [9.833, 7.546, 5.01], [5.51, 3.127, 6.751], [9.598, 6.556, 0.47], [1.73, 6.515, 6.999], [9.533, 6.899, 8.253], [9.261, 10.519, 6.507], [0.173, 0.003, 4.087], [3.65, 1.053, 8.105], [7.568, 6.994, 2.979]]}}, "structure_relaxed_by_dft": {"cubic_cell_side_angstrom": 10.938, "positions_angstrom": {"La": [[4.043, 4.467, 9.433], [8.855, 2.829, 8.041], [4.279, 8.503, 8.674], [8.255, 3.334, 1.045], [4.431, 4.805, 3.273], [0.575, 4.196, 3.468]], "O": [[0.56, 9.563, 9.158], [2.541, 8.414, 7.147], [5.584, 0.597, 5.014], [7.205, 9.966, 6.439], [4.821, 10.63, 7.417], [6.891, 8.286, 10.217], [9.616, 7.8, 9.969], [0.969, 2.855, 6.075], [5.303, 6.308, 10.075], [6.734, 1.604, 7.138], [9.836, 0.975, 7.568], [10.227, 9.802, 1.411], [9.647, 5.573, 4.642], [7.465, 4.996, 3.171], [5.977, 7.247, 1.571], [0.892, 7.964, 2.463], [1.206, 0.945, 2.829], [2.889, 6.589, 9.213], [5.103, 9.509, 0.567], [1.081, 6.993, 0.154], [2.604, 4.827, 7.126], [8.359, 5.413, 7.924], [9.157, 1.306, 1.004], [6.677, 7.396, 7.28], [7.31, 1.828, 3.417], [1.508, 4.619, 10.181], [3.157, 1.384, 0.98], [10.135, 9.193, 3.971], [0.672, 7.596, 5.715], [0.395, 6.307, 8.467], [2.123, 5.59, 2.276], [3.067, 9.989, 9.755], [9.237, 7.457, 2.187], [5.2, 8.626, 5.656], [9.44, 8.86, 7.663], [7.75, 7.924, 4.794], [5.627, 3.315, 4.83], [5.772, 4.775, 7.742], [9.412, 0.773, 4.802], [10.416, 4.857, 1.11], [7.646, 10.085, 1.102], [7.343, 2.559, 9.816], [1.783, 0.959, 8.579], [4.833, 9.08, 3.126], [1.03, 0.356, 0.115], [10.078, 3.326, 10.028], [4.774, 2.119, 9.291], [2.694, 3.993, 4.582], [6.412, 10.882, 9.725], [4.436, 3.776, 0.964], [7.745, 5.801, 0.238], [1.015, 2.845, 1.098], [3.329, 7.731, 1.343], [0.849, 10.354, 5.915], [3.604, 2.519, 6.748], [8.455, 3.293, 5.287], [4.147, 6.79, 4.183], [7.101, 5.475, 5.635], [9.166, 10.405, 9.99], [2.722, 9.052, 4.652], [5.851, 1.571, 0.684], [9.645, 2.909, 3.1], [4.701, 2.034, 2.921]], "Si": [[6.111, 1.543, 9.988], [1.558, 1.293, 1.32], [9.117, 10.716, 0.659], [2.456, 3.526, 6.148], [4.74, 8.409, 1.681], [10.337, 8.618, 2.486], [5.813, 1.898, 4.086], [8.763, 2.085, 4.165], [6.772, 8.424, 5.972], [6.544, 6.816, 10.92], [6.05, 0.255, 6.55], [1.413, 6.221, 9.7], [1.878, 7.024, 1.598], [8.193, 4.814, 4.637], [1.624, 10.677, 9.664], [1.646, 8.93, 5.888], [9.927, 9.205, 9.207], [6.592, 9.754, 10.881], [4.489, 2.193, 1.319], [6.948, 5.754, 7.218], [0.28, 3.869, 0.06], [4.159, 8.362, 4.436]], "Zn": [[0.707, 1.155, 6.972], [9.814, 7.518, 5.007], [5.482, 3.122, 6.738], [9.588, 6.549, 0.477], [1.742, 6.496, 6.979], [9.505, 6.862, 8.231], [9.25, 10.485, 6.479], [0.184, 0.005, 4.078], [3.628, 1.038, 8.091], [7.541, 6.997, 2.99]]}}, "run_times": ["melt and quench on the learned potential PET-MAD-S 1.6 (with VASP's single points, to correct its pressure), 6 runs (96 to 103 atoms): 3,936 to 5,872 s each on 4 vCPUs (AMD EPYC, Intel Xeon).", "r²SCAN+rVV10 relaxation in VASP, 6 runs (96 to 103 atoms): 492 to 4,554 s each on 16 vCPUs (AMD EPYC, Intel Xeon).", "r²SCAN response to a field in VASP, 4 runs (101 to 103 atoms): 2,006 to 3,268 s each on 16 vCPUs (AMD EPYC).", "r²SCAN+rVV10 force constants in VASP, 4 runs (101 to 103 atoms): 1,185 to 1,958 s each on 16 vCPUs (AMD EPYC, Intel Xeon).", "r²SCAN+rVV10 elastic constants in VASP, 6 runs (96 to 103 atoms): 1,819 to 4,807 s each on 16 vCPUs (AMD EPYC, Intel Xeon).", "HSE06 levels in VASP, 4 runs (101 to 103 atoms): 179 to 269 s each on 16 vCPUs (AMD EPYC, Intel Xeon).", "r²SCAN response to a field in VASP (again, by damped steps, as the Born charges had missed their sum rule) (101 atoms): 2,426 s on 16 vCPUs (Intel Xeon).", "r²SCAN+U levels in VASP, 4 runs (101 to 103 atoms): 219 to 252 s each on 4 vCPUs (AMD EPYC, Intel Xeon).", "r²SCAN+U optical spectrum in VASP, 4 runs (101 to 103 atoms): 690 to 769 s each on 16 vCPUs (AMD EPYC)."]}